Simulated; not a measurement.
{"formula": "Pt3Cu2Ga", "space_group": "Cmmm", "property": "orbital make-up of the electronic states", "method": {"name": "r²SCAN, with Löwdin's projections of the states", "program": "our DFT code", "known_error": "In our tests on 61 crystals, our DFT code and VASP agreed within 0.05 eV on a centre and 1 point on a share nine times in ten, but another choice of orbitals often changes a share by 10 to 60% of itself, and typically moves a centre by 0.1 eV, or by 0.3 for an early metal's d and 0.7 for a metal's p."}, "notes": ["Our DFT code projects the states on free atoms' orbitals, made orthogonal by Löwdin's method, and our own script averages over energy, so counts and shares are approximate.", "A shell's centre is the mean energy of the middle 80% of its filled states, over all its element's atoms, and its marks are the means around their 10% and 90% points. Its count includes its share of the bonds, so a formally empty shell has one too.", "Energies are from the Fermi level, and states are counted down to −12 eV, or −17 for Ga 4s and Ga 4p. A shell may have gaps between its marks, so its centre is a mean and needn't be a level. Weight in a distant band can pull a mark far out, and the centre too.", "Densities of states are of both spins, and are converged to about 5%, except beside narrow peaks and in dips. Those at the Fermi level are averaged over about 0.1 eV, so beside a steep edge they take in its tail.", "The rest of the states lies in shells that aren't named, such as most elements' outer s, or in no orbital, as between the atoms. Most metals' empty p shells aren't projected on, so their neighbours' counts and shares take in part of that weight.", "These states are calculated without spin–orbit coupling, which would split Pt 5d."], "structure": {"cell": {"a": 3.986, "b": 11.99, "c": 6.918}, "sites": [["Pt", "4k", 0, 0, 0.2433], ["Pt", "8n", 0, 0.3322, 0.256], ["Cu", "2b", 0.5, 0, 0], ["Cu", "2c", 0.5, 0, 0.5], ["Cu", "4i", 0, 0.1691, 0], ["Ga", "4j", 0, 0.1571, 0.5]], "relaxed_in": "r²SCAN", "starting_structure": "a calculated one from the Alexandria database"}, "values": {"filled_shells": {"Pt 5d": {"electrons_per_atom": 9.1, "centre_eV": -3.36, "lower_mark_eV": -5.7, "upper_mark_eV": -1.0}, "Cu 3d": {"electrons_per_atom": 9.7, "centre_eV": -2.4, "lower_mark_eV": -4.3, "upper_mark_eV": -1.0}, "Ga 4s": {"electrons_per_atom": 1.1, "centre_eV": -7.73, "lower_mark_eV": -10.4, "upper_mark_eV": -2.1}, "Ga 4p": {"electrons_per_atom": 2.3, "centre_eV": -4.92, "lower_mark_eV": -8.3, "upper_mark_eV": -1.3}}, "states_at_the_fermi_level_per_eV_per_atom": 0.31, "mean_states_per_eV_per_atom_in_ranges_from_the_fermi_level": {"−1.5 to 0 eV": 1.1, "−0.3 to 0 eV": 0.35, "0 to 0.3 eV": 0.29, "0 to 1.5 eV": 0.24}, "shares_at_the_fermi_level_percent": {"Pt 5d": 45, "Cu 3d": 20, "Ga 4p": 11, "Ga 4s": 3, "the rest": 21}, "states_at_the_fermi_level_per_eV_per_atom_of_its_element": {"Pt 5d": 0.28, "Cu 3d": 0.18, "Ga 4s": 0.047, "Ga 4p": 0.21}}, "ground_state": {"method": "r²SCAN", "program": "our DFT code", "energy_above_hull_meV_per_atom": 12, "magnetic_order": "none"}, "notes_on_the_results": {"notes": ["Within 1.5 eV of the Fermi level the density of states, per eV and atom and averaged over about 0.1 eV, is highest (1.86) at the lower end of that range. Within 1.5 eV of the Fermi level it is lowest (0.21) at +0.60 eV.", "The remaining notes are on the crystal's structure and ground state.", "The crystal lies 12 meV per atom above another structure of this formula, one from our own calculations in space group C2/m."]}, "run_times": {"this_property": ["Our DFT code, r²SCAN single point with density of states (12 atoms, 405 k-points, 2,890-point k-mesh for the density of states): 1.9 min on 16 vCPUs (Intel Xeon)."]}}